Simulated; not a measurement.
{"formula": "Mg2P2Se6", "space_group": "C2/m", "property": "band gap under pressure", "method": {"name": "r²SCAN+rVV10, from cells of slightly less and more volume with the shape and atoms relaxed, at 0 K", "program": "dft", "known_error": "In our tests of r²SCAN on nine mostly stiff crystals without moments, the gap's dE/d ln V was on average 1.0 eV from the measured one and its dE/dP 7 meV per GPa, though a soft crystal's error per GPa can be many times that."}, "notes": ["Its molecules, chains or layers are only weakly bound to one another, so the modulus, and any slope per GPa, is rough.", "The remaining notes are on the crystal's structure and ground state.", "The gap in r²SCAN+rVV10 is typically 20 to 30% too narrow, by our tests."], "structure": {"cell": {"a": 6.389, "b": 11.071, "c": 7.127, "beta": 106.97}, "sites": [["Mg", "4g", 0, 0.1671, 0], ["P", "4i", 0.447, 0, 0.8371], ["Se", "4i", 0.2512, 0, 0.2505], ["Se", "8j", 0.2468, 0.335, 0.2519]], "relaxed_in": "r²SCAN+rVV10", "starting_structure": "a calculated one from the Alexandria database"}, "values": {"gap_slope_with_pressure_meV_per_GPa": -57.7, "gap_slope_with_log_volume_eV": 1.34, "least_direct_gap_slope_with_log_volume_eV": 1.26, "hydrostatic_bulk_modulus_GPa": 23.3}, "ground_state": {"method": "r²SCAN+rVV10", "program": "dft", "energy_above_hull_meV_per_atom": 0, "band_gap_eV": 2.32, "magnetic_order": "none"}, "notes_on_the_results": {"notes": ["With 2% less and more volume (steps of 0.02 in ln V), and the shape and atoms relaxed, the pressure changes by +0.51 and −0.42 GPa, which is a bulk modulus of 23.3 GPa. Each 1% of volume changes a by 0.17%, b by 0.16% and c by 0.62%, and the angles too.", "The r²SCAN+rVV10 gap changes by −29 meV when squeezed and by +25 meV when stretched, so dE/d ln V is 1.34 eV and dE/dP is −57.7 meV per GPa.", "The least direct gap changes by −27 meV when squeezed and by +23 meV when stretched, so its dE/d ln V is 1.26 eV and its dE/dP is −54.1 meV per GPa."]}, "run_times": {"this_property": ["r²SCAN+rVV10 relaxation in a fixed cell, 9 runs (10 atoms, 160 k-points): from 7 s (1 step) to 17 s (4 steps) on 16 vCPUs, summing to 1.7 min.", "r²SCAN+rVV10 single point with band energies, 3 runs (10 atoms, 36 k-points, bands at 63 k-points): 6 to 11 s each on 16 vCPUs, summing to 25 s.", "Together these used 34 vCPU-minutes."]}}